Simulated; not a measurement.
{"formula": "SnSb", "space_group": "Cmcm", "property": "Mössbauer parameters", "of": {"nucleus": "119Sn"}, "method": {"name": "r²SCAN+rVV10", "program": "dft", "known_error": "In our tests its isomer shifts missed 27 measured ones by 0.12 mm/s on average, and its splittings were typically a quarter off, and too large for tin(II)."}, "notes": ["The parameters are for atoms at rest. Velocities are for the γ ray of 23.87 keV. The splitting has the sign of eQVzz, for the excited level's tabulated quadrupole moment Q of −132 mb (Stone, IAEA, INDC(NDS)-0833, 2021).", "The isomer shift is against CaSnO₃ or SnO₂, from the density at the nucleus by a straight line that is fitted to the measured shifts of 27 sites. How well it ranks similar crystals hasn't been tested.", "Spin–orbit coupling is left out, which can move the gradients at and beside Sn and Sb. In our tests it moved some heavy elements' by next to nothing, and Bi's in Bi₂Se₃ by over half."], "caution": "The crystal's structure or ground state is in some doubt; see the notes after the results.", "structure": {"cell": {"a": 5.98, "b": 6.683, "c": 5.96}, "sites": [["Sn", "4c", 0, 0.0371, 0.25], ["Sb", "4c", 0, 0.4675, 0.25]], "relaxed_in": "r²SCAN+rVV10", "starting_structure": "a calculated one from the Alexandria database"}, "values": {"sites": {"Sn": {"isomer_shift_mm_per_s": 2.4, "quadrupole_splitting_mm_per_s": -0.53, "Vzz_1e21_V_per_m2": 6.04, "asymmetry": 0.62, "Vzz_axis": "along a (towards a neighbouring Sb)"}}}, "ground_state": {"method": "r²SCAN+rVV10", "program": "dft", "energy_above_hull_meV_per_atom": 25, "magnetic_order": "none"}, "notes_on_the_results": {"notes": ["By Löwdin's projections, Sn's valence shell holds 1.54 s and 2.44 p electrons, of which the p orbital along the axis of Vzz holds 0.78 electrons, and the two across it 0.83 each on average. These counts move charge from anions to cations, so they compare only between sites with like neighbours, and to about 0.03 electron. In our tests an imbalance of under 0.2 electron followed the gradient poorly. In a few test crystals an s electron was worth about +3.6 mm/s of shift, and a p electron −0.4.", "The remaining notes are on the crystal's structure and ground state.", "The crystal lies 25 meV per atom above another structure of this formula, one built by analogy with a form of GeAs, in space group C2/m.", "Another structure of this formula, one from the Materials Project in space group Fm-3m, lies 19 meV per atom below the crystal."]}, "run_times": {"this_property": ["r²SCAN+rVV10 single point with electric field gradients, 2 runs (4 atoms): 12 s (3,240 k-points) and 17 s (8,664 k-points) on 16 vCPUs.", "r²SCAN+rVV10 single point (4 atoms, 1,936 k-points): 8 s on 16 vCPUs (AMD EPYC).", "Together these used 9.9 vCPU-minutes."]}}